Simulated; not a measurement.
{"formula": "CrRh3", "space_group": "P6_3/mmc", "property": "magnetic ordering temperature, exchange couplings and magnons", "method": {"name": "r²SCAN linear response, with a classical Monte Carlo", "program": "The DFT code and UppASD 6.0.2"}, "notes": ["The spins are turned slightly, with all the electrons free to relax, and the energy is mapped on E = −Σ J e·e over pairs of unit vectors, so a positive J favours parallel spins.", "The model leaves out anisotropy, which can hold a collinear order against a small gain.", "The Curie–Weiss temperature is much rougher than an ordering temperature, and can have the wrong sign where couplings compete.", "A coupling's neighbours are the number of such pairs that an atom of its first site has, on average.", "The remaining notes are on the crystal's structure and ground state.", "r²SCAN puts the magnetic metals Cr, Fe and Co too low in energy beside many of their compounds, so one that has been made can seem unstable, most of all where that element is among its competing phases.", "r²SCAN can give a metal moments that are too large, or that the real one lacks, and can choose the wrong order."], "caution": "Some of these results are doubtful; see the notes after them.", "structure": {"cell": {"a": 5.39, "c": 4.294}, "sites": [["Cr", "2c", "1/3", "2/3", 0.25], ["Rh", "6h", 0.8319, 0.6638, 0.25]], "relaxed_in": "r²SCAN", "starting_structure": "a calculated one from the Alexandria database"}, "values": {"neel_temperature_K": null, "mean_field_temperature_K": null, "curie_weiss_temperature_K": 369, "model_keeps_the_order": false, "magnon_bandwidth_meV": null, "mean_spins_by_hirshfeld_partitioning_μB": {"Cr": 2.53}, "chief_couplings": [{"pair": "Cr–Cr", "distance_Å": 3.78, "neighbours": 3, "spins": "opposed", "J_meV": -5.6}, {"pair": "Cr–Cr", "distance_Å": 3.78, "neighbours": 3, "spins": "parallel", "J_meV": 0.4}, {"pair": "Cr–Cr", "distance_Å": 4.29, "neighbours": 2, "spins": "opposed", "J_meV": -6.7}, {"pair": "Cr–Cr", "distance_Å": 5.39, "neighbours": 6, "spins": "parallel", "J_meV": 14.7}, {"pair": "Cr–Cr", "distance_Å": 6.58, "neighbours": 3, "spins": "opposed", "J_meV": -4.1}, {"pair": "Cr–Cr", "distance_Å": 6.58, "neighbours": 3, "spins": "parallel", "J_meV": -2.8}, {"pair": "Cr–Cr", "distance_Å": 7.15, "neighbours": 6, "spins": "half opposed", "J_meV": 9.9}, {"pair": "Cr–Cr", "distance_Å": 10.14, "neighbours": 12, "spins": "parallel", "J_meV": 0.45}, {"pair": "Cr–Cr", "distance_Å": 12.41, "neighbours": 3, "spins": "opposed", "J_meV": -1.2}, {"pair": "Cr–Cr", "distance_Å": 12.41, "neighbours": 3, "spins": "parallel", "J_meV": -0.5}]}, "ground_state": {"method": "r²SCAN", "program": "dft", "energy_above_hull_meV_per_atom": 25, "magnetic_order": "antiferromagnetic"}, "notes_on_the_results": {"notes": ["With all its spins parallel, the crystal lies 28 meV per spin above this order in r²SCAN, which is far more than in the model. So its spins don't follow the model, and none of these values can be relied on.", "In this calculation it is a metal. The spins of Cr are given the atoms' own moments, by Hirshfeld's partitioning, since the DFT code's figure for the moment that turns with each is much smaller, or of the other sign. The magnons depend on that choice, and are rough.", "All of one atom's couplings add up to: Cr +134 meV. In such a sum each counts as positive where it favours this order. The model fades them out between 12 and 24 Å, and each sum is of the faded ones, though the chief couplings are given whole. Pairs that the crystal's symmetry relates have different couplings in this order, which no Heisenberg model on a rigid lattice would give. One cause may be that the order strains the cell, so that the pairs' lengths differ from those listed by up to 0.04 Å. The couplings are therefore averaged, and then add up to: Cr +103 meV. In the model, parallel spins lie 3.8 meV per spin above this order, with the structure held.", "Cooled in UppASD, the model ends in a spiral or canted state, 33 meV per spin below this order. That gain is 39.4% of the cooled state's energy. In that state the Cr–Cr pairs at 6.58 Å that are parallel in this order have a mean cosine of −0.45, and the Cr–Cr pairs at 7.15 Å that are opposed in this order have a mean cosine of +0.99. That is for the averaged couplings. With those that were calculated, a small turn lowers this order's energy markedly, so a canted state or another order may lie lower.", "In a classical Monte Carlo (UppASD) the cooled state orders at 535 K, against 656 K in mean field. Since that state isn't the collinear order that was calculated, neither of its temperatures is given as a value. Couplings from small turns may not hold so far from the calculated order, so they suggest only that turning some spins would lower it.", "The response is on a k-mesh of 450 points, with a smearing of 0.1 eV.", "A metal's distant couplings converge slowly. In our test on 142 metals of up to 16 atoms, by the force theorem, a k-mesh 1.5 times as fine, with the couplings faded out by 36 Å, changed the mean-field temperature by a median 1%. It changed those stiffnesses and magnon speeds that we would give as values by a median 3%, and one in ten by over 14%, and it reversed the order's stability against small turns in 9 of the metals.", "The remaining notes are on the crystal's structure and ground state.", "The crystal lies 25 meV per atom above another structure of this formula, one from the Materials Project in space group Pm-3m.", "In its magnetic order, a distortion shifts atoms by up to 0.02 Å, which is averaged out in the structure that is given."]}, "run_times": {"this_property": ["r²SCAN single point (16 atoms, 100 k-points, spin-polarised, light settings): 13 s on 4 vCPUs (AMD EPYC).", "r²SCAN single point with exchange couplings (16 atoms, 450 k-points, spin-polarised): 17 min on 16 vCPUs (Intel Xeon).", "UppASD, classical Heisenberg Monte Carlo temperature scan with the model's ground state (4 spins and 2,156 couplings per cell, supercells of some thousands of spins): 12 min on 2 vCPUs (AMD EPYC).", "Together these used 4.8 vCPU-hours."]}}